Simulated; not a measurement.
{"formula": "K3Ag3Sb2", "space_group": "R-3m", "property": "effective masses", "method": {"name": "r²SCAN+rVV10 without spin–orbit coupling or phonons, as the bare bands' conductivity masses, averaged over each edge's carriers at 300 K", "program": "The DFT code and BoltzTraP2 26.3.1", "known_error": "In our tests against HSE06 with spin–orbit coupling, r²SCAN's mean masses were 8% off for the electrons of 12 semiconductors and 13% off for the holes of nine, which were mostly too light."}, "notes": ["A carrier's mass is the harmonic mean over directions.", "The distance to the next band is the least at one k-point, among the states within 0.1 eV of the edge.", "Spin–orbit coupling on its heavy atoms can change the masses markedly.", "Spin–orbit coupling splits a degenerate valence top, and can make the holes' density-of-states mass lighter.", "Coordinates of k are in the reciprocal axes of the conventional cell.", "The remaining notes are on the crystal's structure and ground state.", "The gap in r²SCAN+rVV10 is typically 20 to 30% too narrow, by our tests.", "With spin–orbit coupling a gap in r²SCAN+rVV10 is usually too narrow, so it needn't be nearer the real one than the gap without."], "values": {"electron_mass_mₑ": 0.3, "electron_masses_by_direction_mₑ": {"in the ab plane": 0.2, "along c": 3.3}, "electron_density_of_states_mass_mₑ": 0.51, "effective_density_of_conduction_states_at_300_K_per_cm3": 9.2e+18, "conduction_bottom_at": "zone-boundary point k = (0, 0, 1.5)", "distance_to_the_next_conduction_band_eV": 0.81, "hole_mass_mₑ": 1.0, "hole_masses_by_direction_mₑ": {"in the ab plane": 1.1, "along c": 0.87}, "hole_density_of_states_mass_mₑ": 2.1, "effective_density_of_valence_states_at_300_K_per_cm3": 7.6e+19, "valence_top_at": "zone-boundary point k = (0, 0, 1.5)", "distance_to_the_next_valence_band_eV": 0.0}, "structure": {"cell": {"a": 6.077, "c": 22.589}, "sites": [["K", "3a", 0, 0, 0], ["K", "6c", 0, 0, 0.4135], ["Ag", "9d", 0.5, 0, 0.5], ["Sb", "6c", 0, 0, 0.2585]], "relaxed_in": "r²SCAN+rVV10", "starting_structure": "a calculated one, made by putting other elements into a structure from the Materials Project or the Crystallography Open Database and relaxing it with the learned potential PET-OMat"}, "ground_state": {"method": "r²SCAN+rVV10", "program": "dft", "energy_above_hull_meV_per_atom": 0, "magnetic_order": "none"}, "notes_on_the_results": {"notes": ["Two bands meet at the valence top, to within 5 meV."]}, "run_times": {"this_property": ["r²SCAN+rVV10 single point with band energies (8 atoms, 49 k-points, bands at 32 k-points): 15 s on 4 vCPUs (Intel Xeon).", "r²SCAN+rVV10 single point with band energies, 5 runs (8 atoms, 49 k-points): from 7 s (bands at 204 k-points) to 17 s (bands at 258 k-points) on 16 vCPUs, summing to 62 s.", "BoltzTraP2, band interpolation and Boltzmann transport (8 atoms, 4 bands, 670 irreducible k-points): 23 s on 4 vCPUs (AMD EPYC).", "Together these used 19 vCPU-minutes."]}}